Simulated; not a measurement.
{"formula": "Ba2PdAu3Zn4", "space_group": "P-4m2", "property": "Mössbauer parameters", "of": {"nucleus": "197Au"}, "method": {"name": "r²SCAN", "program": "dft", "known_error": "Those of linear gold(I) were 11 to 38% too small, and those of square-planar gold(III) up to 1.9 mm/s off, most of all where the measured one is near zero."}, "notes": ["Spin–orbit coupling is left out, which can move the gradients at and beside Au. In our tests it moved some heavy elements' by next to nothing, and Bi's in Bi₂Se₃ by over half.", "The line was fitted to shifts from −1.47 to +2.45 mm/s, so one outside that range may be further off."], "structure": {"cell": {"a": 4.662, "c": 10.222}, "sites": [["Ba", "2g", 0, 0.5, 0.2436], ["Pd", "1a", 0, 0, 0], ["Au", "1b", 0.5, 0.5, 0], ["Au", "2g", 0, 0.5, 0.6237], ["Zn", "1c", 0.5, 0.5, 0.5], ["Zn", "1d", 0, 0, 0.5], ["Zn", "2g", 0, 0.5, 0.8849]], "relaxed_in": "r²SCAN", "starting_structure": "a calculated one from the Alexandria database"}, "values": {"sites": {"Au1": {"isomer_shift_mm_per_s": null, "quadrupole_splitting_mm_per_s": 2.76, "Vzz_1e21_V_per_m2": 26.0, "asymmetry": 0, "Vzz_axis": "along c"}, "Au2": {"isomer_shift_mm_per_s": null, "quadrupole_splitting_mm_per_s": -0.98, "Vzz_1e21_V_per_m2": -9.15, "asymmetry": 0.16, "Vzz_axis": "along c (towards a neighbouring Zn)"}}}, "ground_state": {"method": "r²SCAN", "program": "dft", "energy_above_hull_meV_per_atom": 33, "magnetic_order": "none"}, "notes_on_the_results": {"notes": ["The parameters are for atoms at rest. Velocities are for the γ ray of 77.3 keV. The splitting has the sign of eQVzz, for the ground level's tabulated quadrupole moment Q of +547 mb (Stone, IAEA, INDC(NDS)-0833, 2021). A site's number counts its element's sites in the structure's order.", "At Au1 the isomer shift comes out as +5.14 mm/s.", "At Au2 the isomer shift comes out as +5.26 mm/s.", "By Löwdin's projections in the DFT code, Au1's d orbitals hold 9.75 electrons, and dxy + dx²−y² − (dxz + dyz)/2 − dz² is −0.01, with z along the axis of Vzz; Au2's d orbitals hold 9.76 electrons, and dxy + dx²−y² − (dxz + dyz)/2 − dz² is −0.01, with z along the axis of Vzz. These counts move charge from anions to cations, so they compare only between sites with like neighbours, and to about 0.03 electron. A positive imbalance makes Vzz more positive, but uneven p orbitals, which aren't counted, often outweigh it.", "The isomer shift is against a source in Pt, from the density at the nucleus by a straight line that is fitted to the measured shifts of 12 sites. It misses those by nearly a fifth of their range, so the shift isn't given as a value."]}, "run_times": {"this_property": ["r²SCAN single point with electric field gradients (10 atoms, 1,800 k-points): 1.8 min on 4 vCPUs (Intel Xeon).", "r²SCAN single point with electric field gradients on a coarser k-mesh as a check (10 atoms, 800 k-points): 80 s on 4 vCPUs (Intel Xeon).", "r²SCAN single point (10 atoms, 384 k-points): 35 s on 4 vCPUs (AMD EPYC).", "Together these used 15 vCPU-minutes."]}}